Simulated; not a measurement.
{"formula": "Zr3NbIn2", "space_group": "Cmmm", "property": "optical response and colour of a metal", "method": {"name": "r²SCAN", "program": "dft", "known_error": "In our tests on 21 metals, its reflectance near 633 nm missed the measured one by 4 percentage points in the median, but by 19 to 28 in copper, TiN and AuAl₂, and in an earlier test by 38 in VN."}, "notes": ["The spectrum is that of independent particles, without local fields or spin–orbit coupling. The free electrons' damping isn't calculated, but taken as 0.1 eV. The transitions between bands are smeared by 0.1 eV, and their lifetimes, which would smooth peaks and dips, are left out.", "A reflectance is a flat surface's at normal incidence, and the colour is that of its mirror reflection in daylight. They and ε are means over polarisations. The film is free-standing and has that mean ε, and the sunlight is AM1.5G. The sphere is far smaller than the wavelength, and a value for a range is a mean over photon energy.", "The lowest plasmon is taken as the first energy at which ε₁ rises through zero with an ε₂ under 2, or under 5 if that zero is sharp. The strongest peak of energy loss can lie far higher. Over 8 eV ε₁ often grazes zero, so the plasmon can be many eV wide, and another zero could have counted. Its energy hasn't been tested against measurement."], "values": {"unscreened_plasma_energy_of_free_electrons_eV": 2.09, "least_unscreened_plasma_energy_over_polarisations_eV": 2.0, "polarisation_of_plasmon_and_onset": "none, as they are those of the mean ε", "lowest_plasmon_eV": 14.71, "interband_onset_eV": null, "reflectance_percent": {"450 nm": 54, "550 nm": 55, "633 nm": 56, "650 nm": 56}, "permittivity_at_633_nm": {"ε1": 6.0, "ε2": 27}, "interband_ε2": {"0.5 eV": 49, "0.75 eV": 43, "1 eV": 36, "1.25 eV": 29, "1.5 eV": 27, "2 eV": 27, "3 eV": 18, "5 eV": 10}, "colour_CIELAB": {"L*": 79, "a*": 0, "b*": 1, "C*": 1}, "sunlight_absorbed_by_an_opaque_piece_percent": 44, "daylight_through_a_10_nm_film_percent": 18, "width_of_hyperbolic_range_eV": 0.0, "absorption_of_a_small_sphere_in_water_um2_per_um3": {"400 to 700 nm": 11, "700 to 1350 nm": 4.0}, "mean_interband_ε2_from_800_to_2500_nm": 36}, "structure": {"cell": {"a": 5.056, "b": 15.042, "c": 6.797}, "sites": [["Zr", "4k", 0, 0, 0.2428], ["Zr", "8n", 0, 0.3277, 0.2364], ["Nb", "4i", 0, 0.1633, 0], ["In", "2b", 0.5, 0, 0], ["In", "2c", 0.5, 0, 0.5], ["In", "4j", 0, 0.1636, 0.5]], "relaxed_in": "r²SCAN", "starting_structure": "a calculated one from the Alexandria database"}, "ground_state": {"method": "r²SCAN", "program": "dft", "energy_above_hull_meV_per_atom": 28, "magnetic_order": "none"}, "notes_on_the_results": {"notes": ["The free electrons' plasma energy is 2.09 eV (2.1 along a, 2.2 along b and 2.0 along c). The mean ε₁ first rises through zero at 0.22 eV, but with an ε₂ of 109 that is too damped to count as a plasmon. The lowest zero that is sharp, or has little loss, is the plasmon at 14.71 eV.", "The mean ε₂ of the transitions between bands is already over 1 at 0.3 eV, the lowest energy that is looked at, so no onset is given. A clear window, in which it stays under 1 just above the plasmon, is looked for only where the plasmon lies under 5 eV.", "At 633 nm, depending on the polarisation, it reflects 56% along a, 57% along b and 54% along c, a contrast of 3 points.", "The absorption of a small sphere of it in water has no strong, clear peak between 0.5 and 5 eV, but rises to 52 μm² per μm³ by 5 eV. The sphere's plasmon needs ε₁ near −3.5 and a small ε₂.", "From 2.54 eV to 3.03 eV, ε₁ is negative for one polarisation and positive for another, and that is the widest of several such stretches. But to count as hyperbolic it has to be larger in size than ε₂ in both, and no such range is 0.05 eV wide. Within that stretch it comes nearest at 2.63 eV, where ε is −2.5 + 22i along a, 0.00 + 20i along b and 2.5 + 24i along c."]}, "run_times": {"this_property": ["r²SCAN single point with independent-particle optics (12 atoms, 216 k-points, 108-point k-mesh for the optics, 190 bands, k·p interpolation between the k-points): 1.9 min on 4 vCPUs (AMD EPYC)."]}}